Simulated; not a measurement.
{"formula": "TaRuRhAl", "space_group": "F-43m", "property": "Bader charges", "method": {"name": "r²SCAN, with Bader's analysis of the density", "program": "our DFT code", "known_error": "In our tests on over 100 crystals, our DFT code's and VASP's mean charges of an element differed by 0.01 e in the median, and by about 0.3 e at most, in perchlorates, where our DFT code's match a calculation with all the electrons."}, "notes": ["A Bader charge is not an oxidation state: in a salt it's usually smaller, and in an alloy it also counts how the atoms share the space.", "Our own script averages the atoms' charges, and gives any maximum of the density on a bond between two like atoms of a non-metal or metalloid to those atoms.", "Electrons between the atoms, as in an electride, count as an atom's unless the density has a maximum there.", "The values leave out spin–orbit coupling.", "The remaining notes are on the crystal's structure and ground state.", "The magnetic orders were compared without spin–orbit coupling, which is strong on Rh, and can change which is lowest."], "caution": "The crystal's structure or ground state is in some doubt; see the notes after the results.", "values": {"mean_charges_e": {"Ta": 1.41, "Ru": -1.64, "Rh": -1.56, "Al": 1.78}, "mean_basin_volumes_Å3": {"Ta": 12.8, "Ru": 20.2, "Rh": 19.4, "Al": 6.4}}, "structure": {"cell": {"a": 6.175}, "sites": [["Ta", "4a", 0, 0, 0], ["Ru", "4c", 0.25, 0.25, 0.25], ["Rh", "4d", 0.75, 0.75, 0.75], ["Al", "4b", 0.5, 0.5, 0.5]], "relaxed_in": "r²SCAN", "starting_structure": "a calculated one from the Alexandria database"}, "ground_state": {"method": "r²SCAN", "program": "our DFT code", "energy_above_hull_meV_per_atom": 100, "magnetic_order": "ferromagnetic", "kind_of_order_is_decided_in_this_method": false}, "notes_on_the_results": {"notes": ["The remaining notes are on the crystal's structure and ground state.", "The search of magnetic orders also led to another form, with space group I-4m2 and 14.68 Å³ per atom, which is 26 meV per atom lower, and which the energy above the hull doesn't count.", "The magnetic order is undecided, since the lowest states are too close to rank with confidence. DFT often gives a metal weak moments that the real one lacks, so this one's may not be real."]}, "run_times": {"this_property": ["Our DFT code, r²SCAN single point with Bader charges (4 atoms, 16×16×16 k-mesh, spin-polarised): 35 s on 4 vCPUs (AMD EPYC)."]}}